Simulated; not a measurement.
{"material": "amorphous SiO₂/largely crystalline HfO₂ with an oxide layer of La, at 3.6×10¹⁴ cations/cm²", "family": "thinner and thicker dipole layers between amorphous silica and largely crystalline hafnia", "design": {"dopant": "La", "codopant": null, "share": 50, "cations": 4}, "added_cations_1e14_per_cm2": {"La": 3.63}, "method": "Learned potentials made this structure. NEP89 quenched the two films, and PET-MAD relaxed them, and then, with every mass set to 25 u, melted the middle of the stack at 5000 K, held it at 3200 K for 4.5 ps, cooled it to 1400 K in 9 ps and then to 100 K, and relaxed it. r²SCAN at 500 eV (PAW, Γ point, dipole correction) then relaxed it for up to 12 steps, towards 0.12 eV/Å. Atoms tagged 0 stayed where the potentials put them, and those tagged 2 moved as one body. The undoped stacks' and crystalline oxides' values were calculated beforehand in the DFT code, with the same PAW files. A threshold shift is the vacuum step of a blank, which is the same stack with a layer of HfO₂, less this stack's. The blank's layer has as many cations as this one. What HSE06 adds to the blank is taken from a blank with eight. No cell was tested for whether bonds still join the silica to the hafnia.", "check_against_measurements": "At this dose the method failed its check. With La, Al and Y, mean shifts from the blank were 0.165 V off, where predicting no shift gives 0.166, though the three came out in the measured order. From the stack with no layer, which wasn't the check's zero, they were 0.05 V off. The measured values were interpolated or scaled from other doses, and the other elements and quantities are unchecked at this one. Measured with La alone, in other stacks: −55 mV for each 10¹⁴/cm² (Suarez-Segovia et al., IEEE Electron Device Letters), and −0.35 V from a cap of unknown dose (Sato et al., VLSI Symposium 2008).", "limits": "There is no silicon channel, gate metal or fixed charge, and the layer was put at the interface by hand. The potentials have no explicit long-range electrostatics. PET-MAD's energies favour large dipoles more than r²SCAN's do, so it probably exaggerates differences between layers. The slab's free faces can set its gap. The melt's height is fixed by an assumed volume for each oxide, which the added thickness mostly repeats.", "note": "This is one small glass. Its step scatters from glass to glass by 0.6 to 1.2 V, depending on the layer, so only the mean of many is a prediction. A state's shares are as the DFT code divides it among the atoms, and another division would give other shares.", "zero_of_the_shifts": "The blank only adds HfO₂ to HfO₂, which should shift nothing, yet its vacuum step lies 0.21 ± 0.05 V from that of the stack with no layer, for an unknown cause. So the zero of these shifts is unsure by about that much, and those from the blank were mostly more negative than the measured ones.", "threshold_shift_of_all_cells_V": {"mean": -0.358, "standard_error": 0.069, "cells": 128, "mean_from_the_stack_with_no_layer": -0.145}, "r2SCAN": {"vacuum_step_hafnia_less_silica_eV": -0.44, "slab_gap_eV": 4.248, "highest_filled_state_shares": {"Si": 0.0, "O": 0.95, "Hf": 0.05, "La": 0.0}, "lowest_empty_state_shares": {"Si": 0.03, "O": 0.48, "Hf": 0.21, "La": 0.27}, "threshold_shift_V": -1.495, "largest_force_left_eV_per_angstrom": 0.098, "dopants": {"La": {"effective_coordination_number": 5.1, "oxygen_bond_angstrom": 2.398, "share_of_its_oxygens_on_Si": 0.61, "share_of_its_oxygens_on_Hf": 0.67}}, "Si_O_Si_bridges": 43, "oxygens_on_one_Si": 10, "O_O_bonds": 0}, "structure_from_the_learned_potentials": {"cell_angstrom": [10.5, 10.5, 28.0], "elements": "Si O O O O Si Si O O O Si O Si O O Si Si O Si Si O O O O O O O Si O O Si O O O O O O O Si O Si Si O O Si O Si O O O O Si O O O O Si O O O Si O O Si O O Si O O Si Si Si O Hf Hf O O O O O O O O Hf O Hf O O O O O Hf O Hf O Hf O O O O O Hf Hf O O Hf Hf O O O O O Hf Hf O O O O Hf Hf O O O O Hf Hf O O O O Hf Hf O O Hf Hf O Hf Hf O O O Hf O La O La La O O O O La O", "tags": "0000010110110111001010101011001011000011011001010110110111100001101001002212221211111122212121211221211122121112221111221221121112222221122122111111111111", "positions_angstrom": [[2.89, 8.423, 5.764], [7.888, 6.806, 6.113], [8.286, 2.009, 7.091], [9.665, 8.575, 5.616], [4.387, 8.602, 5.189], [9.412, 1.258, 12.762], [6.776, 9.222, 8.646], [7.979, 0.963, 13.516], [1.507, 4.373, 13.16], [8.072, 8.752, 7.782], [2.904, 0.251, 11.265], [0.285, 4.998, 9.962], [1.938, 3.24, 6.831], [6.713, 0.102, 9.509], [6.586, 3.261, 14.001], [9.222, 5.334, 9.884], [1.843, 8.073, 8.305], [3.144, 2.26, 6.352], [8.323, 6.911, 12.434], [1.388, 6.0, 6.306], [4.223, 0.473, 10.35], [4.971, 0.527, 5.599], [2.956, 9.269, 11.974], [1.742, 9.541, 5.407], [8.269, 4.076, 10.344], [8.966, 5.626, 8.301], [8.95, 6.547, 10.947], [7.326, 2.059, 14.68], [0.643, 9.047, 7.764], [0.4, 2.81, 6.527], [0.261, 1.222, 10.149], [2.182, 4.626, 6.068], [4.352, 7.267, 10.903], [8.457, 5.74, 13.547], [7.006, 9.18, 5.354], [5.868, 2.868, 6.043], [1.496, 6.551, 7.838], [10.315, 5.756, 6.009], [2.893, 7.825, 11.241], [5.979, 5.298, 10.315], [8.16, 8.385, 6.188], [5.474, 1.192, 9.605], [0.22, 0.483, 13.396], [10.125, 0.452, 6.136], [8.85, 5.644, 6.677], [0.925, 2.629, 10.663], [0.329, 9.528, 6.226], [2.07, 8.054, 9.873], [4.987, 1.571, 8.103], [9.491, 0.929, 11.14], [2.139, 6.771, 12.217], [9.874, 1.693, 7.108], [1.529, 0.226, 10.36], [6.487, 7.935, 9.619], [2.157, 7.042, 5.329], [6.681, 7.048, 12.127], [5.893, 6.88, 10.694], [2.695, 4.562, 10.81], [8.812, 8.276, 13.145], [5.635, 9.435, 7.519], [4.702, 1.822, 6.51], [6.578, 3.609, 8.405], [3.113, 8.473, 7.381], [2.669, 5.187, 12.349], [5.985, 2.487, 10.498], [1.97, 3.516, 8.416], [1.505, 3.959, 9.905], [10.328, 1.296, 8.593], [8.047, 4.34, 6.213], [6.69, 3.873, 9.968], [7.188, 3.207, 6.935], [5.518, 9.542, 5.906], [3.535, 2.07, 20.983], [0.035, 0.6, 22.376], [3.605, 9.806, 18.645], [7.031, 2.07, 20.988], [5.28, 4.557, 22.753], [5.286, 6.998, 22.804], [3.185, 0.974, 17.57], [5.287, 9.807, 22.749], [3.658, 3.441, 17.04], [1.068, 9.117, 16.584], [8.274, 0.532, 17.897], [1.821, 2.397, 17.246], [0.224, 1.161, 17.681], [10.417, 4.942, 18.787], [0.032, 4.598, 20.796], [0.029, 7.321, 20.991], [0.04, 9.849, 20.792], [1.54, 2.505, 15.244], [1.788, 9.804, 22.747], [5.333, 7.246, 17.164], [3.532, 4.598, 20.798], [3.572, 4.808, 18.619], [0.033, 2.072, 20.99], [6.997, 4.834, 18.543], [8.84, 8.767, 19.074], [3.533, 7.319, 20.994], [8.781, 4.557, 22.752], [3.709, 8.62, 17.038], [7.037, 7.317, 20.985], [1.404, 2.308, 13.341], [2.015, 7.4, 17.216], [1.919, 8.697, 19.024], [1.787, 1.746, 22.8], [3.536, 0.6, 22.375], [5.213, 2.128, 17.418], [8.779, 7.002, 22.811], [5.247, 8.576, 19.153], [3.572, 6.096, 16.973], [6.538, 5.625, 16.699], [3.539, 9.844, 20.793], [7.033, 5.851, 22.38], [8.781, 3.187, 21.278], [5.157, 3.374, 19.105], [6.312, 1.167, 15.632], [5.3, 5.936, 18.885], [8.7, 2.555, 15.458], [7.032, 0.602, 22.379], [8.783, 8.437, 21.276], [1.838, 3.424, 19.054], [1.781, 4.554, 22.752], [8.787, 9.81, 22.744], [8.746, 5.87, 18.464], [8.951, 2.333, 17.458], [1.782, 8.435, 21.276], [9.905, 2.787, 13.031], [0.008, 3.808, 17.087], [0.806, 6.619, 15.684], [5.281, 1.75, 22.806], [5.282, 3.189, 21.278], [5.286, 8.435, 21.277], [1.777, 6.996, 22.806], [7.034, 9.847, 20.795], [0.028, 5.85, 22.382], [7.009, 9.706, 18.737], [1.635, 5.992, 18.64], [1.784, 3.188, 21.276], [3.53, 5.849, 22.383], [9.164, 9.394, 15.897], [8.781, 1.75, 22.805], [7.034, 4.595, 20.797], [10.004, 9.744, 17.701], [8.885, 3.392, 19.172], [0.314, 8.714, 14.449], [5.57, 7.566, 15.096], [10.147, 4.68, 14.818], [5.929, 5.396, 14.304], [5.47, 0.574, 18.588], [6.787, 8.682, 17.076], [2.864, 1.346, 12.429], [4.071, 5.092, 13.047], [7.042, 9.272, 14.888], [7.01, 3.092, 17.415]]}, "structure_after_r2SCAN": {"cell_angstrom": [10.5, 10.5, 28.0], "elements": "Si O O O O Si Si O O O Si O Si O O Si Si O Si Si O O O O O O O Si O O Si O O O O O O O Si O Si Si O O Si O Si O O O O Si O O O O Si O O O Si O O Si O O Si O O Si Si Si O Hf Hf O O O O O O O O Hf O Hf O O O O O Hf O Hf O Hf O O O O O Hf Hf O O Hf Hf O O O O O Hf Hf O O O O Hf Hf O O O O Hf Hf O O O O Hf Hf O O Hf Hf O Hf Hf O O O Hf O La O La La O O O O La O", "tags": "0000010110110111001010101011001011000011011001010110110111100001101001002212221211111122212121211221211122121112221111221221121112222221122122111111111111", "positions_angstrom": [[2.89, 8.423, 5.764], [7.888, 6.806, 6.113], [8.286, 2.009, 7.091], [9.665, 8.575, 5.616], [4.387, 8.602, 5.189], [9.514, 1.214, 12.664], [6.776, 9.222, 8.646], [8.073, 0.905, 13.369], [1.569, 4.342, 13.048], [8.072, 8.752, 7.782], [2.982, 0.219, 11.209], [0.268, 4.92, 9.96], [1.938, 3.24, 6.831], [6.775, 0.122, 9.468], [6.699, 3.208, 13.749], [9.223, 5.305, 9.868], [1.843, 8.073, 8.305], [3.144, 2.26, 6.352], [8.382, 6.938, 12.337], [1.388, 6.0, 6.306], [4.31, 0.355, 10.3], [4.971, 0.527, 5.599], [2.964, 9.259, 11.967], [1.742, 9.541, 5.407], [8.252, 4.072, 10.348], [8.966, 5.626, 8.301], [8.988, 6.568, 10.856], [7.417, 2.027, 14.488], [0.643, 9.047, 7.764], [0.4, 2.81, 6.527], [0.345, 1.188, 10.109], [2.182, 4.626, 6.068], [4.362, 7.277, 10.882], [8.554, 5.779, 13.447], [7.006, 9.18, 5.354], [5.868, 2.868, 6.043], [1.496, 6.551, 7.838], [10.315, 5.756, 6.009], [2.905, 7.821, 11.226], [5.965, 5.299, 10.281], [8.16, 8.385, 6.188], [5.513, 1.176, 9.586], [0.344, 0.452, 13.265], [10.125, 0.452, 6.136], [8.85, 5.644, 6.677], [1.035, 2.58, 10.654], [0.329, 9.528, 6.226], [2.068, 8.045, 9.869], [4.987, 1.571, 8.103], [9.568, 0.863, 11.056], [2.141, 6.774, 12.198], [9.874, 1.693, 7.108], [1.628, 0.204, 10.271], [6.477, 7.938, 9.598], [2.157, 7.042, 5.329], [6.73, 7.046, 12.072], [5.897, 6.877, 10.671], [2.734, 4.618, 10.729], [8.896, 8.322, 12.961], [5.635, 9.435, 7.519], [4.702, 1.822, 6.51], [6.578, 3.609, 8.405], [3.113, 8.473, 7.381], [2.716, 5.2, 12.285], [5.968, 2.48, 10.487], [1.97, 3.516, 8.416], [1.532, 3.946, 9.904], [10.328, 1.296, 8.593], [8.047, 4.34, 6.213], [6.677, 3.867, 9.969], [7.188, 3.207, 6.935], [5.518, 9.542, 5.906], [3.73, 1.959, 20.753], [0.23, 0.488, 22.146], [3.801, 9.716, 18.427], [7.226, 1.958, 20.758], [5.475, 4.446, 22.523], [5.481, 6.887, 22.574], [3.356, 0.891, 17.383], [5.482, 9.695, 22.52], [3.827, 3.365, 16.818], [1.255, 9.042, 16.349], [8.446, 0.436, 17.645], [1.993, 2.306, 17.057], [0.393, 1.075, 17.454], [10.602, 4.847, 18.578], [0.227, 4.486, 20.566], [0.224, 7.21, 20.761], [0.235, 9.737, 20.562], [1.698, 2.446, 15.074], [1.983, 9.692, 22.517], [5.523, 7.18, 16.986], [3.727, 4.487, 20.568], [3.754, 4.725, 18.397], [0.228, 1.961, 20.76], [7.179, 4.736, 18.339], [9.031, 8.685, 18.84], [3.728, 7.207, 20.764], [8.976, 4.446, 22.522], [3.898, 8.551, 16.815], [7.232, 7.206, 20.755], [1.504, 2.273, 13.199], [2.209, 7.319, 16.987], [2.113, 8.589, 18.79], [1.982, 1.634, 22.57], [3.731, 0.488, 22.145], [5.365, 2.033, 17.218], [8.974, 6.89, 22.581], [5.444, 8.47, 18.92], [3.774, 6.019, 16.752], [6.729, 5.548, 16.498], [3.734, 9.732, 20.563], [7.228, 5.74, 22.15], [8.976, 3.076, 21.048], [5.322, 3.28, 18.89], [6.4, 1.141, 15.435], [5.483, 5.84, 18.68], [8.786, 2.519, 15.268], [7.227, 0.49, 22.149], [8.978, 8.326, 21.046], [2.012, 3.334, 18.841], [1.976, 4.442, 22.522], [8.982, 9.699, 22.514], [8.933, 5.771, 18.249], [9.116, 2.244, 17.242], [1.978, 8.323, 21.046], [9.993, 2.747, 12.904], [0.171, 3.714, 16.876], [0.97, 6.555, 15.463], [5.476, 1.639, 22.576], [5.477, 3.078, 21.048], [5.481, 8.324, 21.047], [1.972, 6.884, 22.576], [7.229, 9.736, 20.565], [0.223, 5.738, 22.152], [7.202, 9.622, 18.516], [1.815, 5.894, 18.39], [1.979, 3.076, 21.046], [3.725, 5.738, 22.153], [9.336, 9.325, 15.669], [8.976, 1.639, 22.575], [7.229, 4.484, 20.567], [10.184, 9.664, 17.467], [9.074, 3.291, 18.953], [0.476, 8.639, 14.239], [5.718, 7.512, 14.918], [10.244, 4.65, 14.684], [6.028, 5.337, 14.173], [5.648, 0.467, 18.365], [6.984, 8.597, 16.859], [3.01, 1.341, 12.339], [4.13, 5.128, 12.944], [7.171, 9.231, 14.69], [7.171, 2.996, 17.239]]}, "run_times": ["melt and quench of 2 cells with the learned potential PET-MAD, 64 runs (154 atoms): 1,943 to 4,357 s each on 4 vCPUs (AMD EPYC, Intel Xeon).", "r²SCAN relaxation, 128 runs (154 atoms): 103 to 865 s each on 16 vCPUs (AMD EPYC, Intel Xeon).", "HSE06 single point, 4 runs (154 atoms): 361 to 417 s each on 16 vCPUs (AMD EPYC)."]}